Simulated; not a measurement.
{"formula": "Mg14ZnFeO16", "space_group": "P4/mmm", "property": "altermagnetism and spin splitting", "method": {"name": "r²SCAN+U (U = 2.5 eV on Fe)", "program": "dft", "known_error": "Its classing of a given order agreed with a second analysis for all 137 antiferromagnets in our tests, so it is as sure as the calculated order and structure."}, "notes": ["The remaining notes are on the crystal's structure and ground state.", "In our tests on oxides, the gap in r²SCAN with a U missed measured ones by 0.5 eV on average, and was about as often too wide as too narrow.", "r²SCAN+U can choose the wrong magnetic order, or give one to a crystal that really has none."], "caution": "The crystal's structure or ground state is in some doubt; see the notes after the results.", "values": {"is_altermagnet": false, "largest_spin_moment_within_a_sphere_μB": 3.43}, "structure": {"cell": {"a": 8.453, "c": 4.204}, "sites": [["Mg", "2e", 0, 0.5, 0.5], ["Mg", "4k", 0.25, 0.25, 0.5], ["Mg", "4l", 0.2496, 0, 0], ["Mg", "4n", 0.2472, 0.5, 0], ["Zn", "1b", 0, 0, 0.5], ["Fe", "1d", 0.5, 0.5, 0.5], ["O", "1a", 0, 0, 0], ["O", "1c", 0.5, 0.5, 0], ["O", "2f", 0, 0.5, 0], ["O", "4j", 0.2502, 0.2502, 0], ["O", "4m", 0.2523, 0, 0.5], ["O", "4o", 0.244, 0.5, 0.5]], "relaxed_in": "r²SCAN+U (U = 2.5 eV on Fe)", "starting_structure": "a calculated one from the Materials Project"}, "ground_state": {"method": "r²SCAN+U", "program": "dft", "energy_above_hull_meV_per_atom": 10, "magnetic_order": "antiferromagnetic"}, "notes_on_the_results": {"notes": ["In the calculated order, spins are opposed in all of the Fe–Fe pairs at 4.20 Å. The real crystal's pattern can be another.", "It isn't an altermagnet, since a translation takes one spin's atoms to the other's, which makes the two spins' bands the same at every k-point. None of the orders that were searched is one.", "The remaining notes are on the crystal's structure and ground state.", "The lowest calculated mixture of competing phases rests on the fitted energy of Fe, with which that metal's compounds are usually off by 0.1 eV for each of its atoms, and seldom by over 0.3. Alloys and other metal-rich compounds of Fe are left out in r²SCAN+U, and one of them might lower the mixture."]}}